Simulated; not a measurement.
{"formula": "ScZr2In", "space_group": "Cmcm", "property": "electric field gradients and quadrupole couplings", "method": {"name": "r²SCAN", "program": "dft", "known_error": "In our tests on 74 crystals, none a known magnet or with a U, 83 quadrupole couplings lay typically 10% from the measured ones, but small ones can be far off, and in four salts with nearly degenerate d orbitals Fe's Mössbauer splittings were mostly 1.6 to 3 times too large."}, "notes": ["The gradients are for atoms at rest. Vzz is the tensor's principal value of largest size. A coupling is the size of eQVzz/h, for the isotope's tabulated quadrupole moment Q (Stone, IAEA, INDC(NDS)-0833, 2021).", "Spin–orbit coupling is left out, which can move the gradients at and beside In. In our tests it moved some heavy elements' by next to nothing, and Bi's in Bi₂Se₃ by over half.", "The gradients are those of the magnetic state, whose order, uneven filling of the orbitals or slight distortion can give a site a gradient or an asymmetry that the structure's symmetry forbids. Where it makes a site's atoms differ, the largest is given. An NQR line leaves out the hyperfine field of that order, which would split it."], "caution": "Some of these results are doubtful; see the notes after them.", "structure": {"cell": {"a": 6.289, "b": 11.078, "c": 5.19}, "sites": [["Sc", "4c", 0, 0.1739, 0.25], ["Zr", "8g", 0.2506, 0.4158, 0.25], ["In", "4c", 0, 0.6653, 0.25]], "relaxed_in": "r²SCAN", "starting_structure": "a calculated one from the Open Quantum Materials Database"}, "values": {"sites": {"Sc": {"Vzz_1e21_V_per_m2": -0.37, "asymmetry": 0.09, "isotope": "45Sc", "quadrupole_coupling_size_MHz": 1.99, "highest_NQR_line_MHz": 0.426}, "Zr": {"Vzz_1e21_V_per_m2": 2.05, "asymmetry": 0.41, "isotope": "91Zr", "quadrupole_coupling_size_MHz": 8.73, "highest_NQR_line_MHz": 2.54}, "In": {"Vzz_1e21_V_per_m2": 0.9, "asymmetry": 0.01, "Vzz_axis": "along c", "isotope": "115In", "quadrupole_coupling_size_MHz": 16.8, "highest_NQR_line_MHz": 2.8}}}, "ground_state": {"method": "r²SCAN", "program": "dft", "energy_above_hull_meV_per_atom": 60, "magnetic_order": "antiferromagnetic"}, "notes_on_the_results": {"notes": ["By Löwdin's projections, In's p orbital along the axis of Vzz holds 0.93 electrons, and the two across it 0.92 each on average. These counts move charge from anions to cations, so they compare only between sites with like neighbours, and to about 0.03 electron. In our tests an imbalance of under 0.2 electron followed the gradient poorly.", "At Sc and Zr, a coarser mesh of k-points may change the gradient by up to a quarter, or by 0.04 × 10²¹ V/m² where it is small.", "The remaining notes are on the crystal's structure and ground state.", "Another structure of this formula, one from Alexandria in space group I4/mmm, lies 26 meV per atom below the crystal.", "DFT often gives a metal weak moments that the real one lacks, so this one's may not be real."]}, "run_times": {"this_property": ["r²SCAN single point with electric field gradients, 2 runs (16 atoms, spin-polarised): 1.7 min (504 k-points) and 2.1 min (252 k-points) on 16 vCPUs.", "r²SCAN single point (16 atoms, 252 k-points, spin-polarised): 3.6 min on 16 vCPUs (Intel Xeon).", "Together these used 2.0 vCPU-hours."]}}